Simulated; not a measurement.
{"formula": "Sr2Sn", "space_group": "Pnma", "property": "point defect", "of": {"defect": "Ba on Sr's site", "site": ["Sr", "4c", 0.0205, 0.25, 0.1793]}, "method": {"name": "r²SCAN supercell at one k-point, searched from several starting structures in PBEsol, corrected for its size, and set against HSE06's band edges", "program": "VASP 6.6.1, with our DFT code for the band edges and the permittivity, and pydefect 0.10.1 for the correction"}, "notes": ["An electron that might trap itself beside it wasn't sought. Only the nearest neighbours are listed, so longer bonds may be left out."], "caution": "Some of these results are doubtful; see the notes after them.", "structure": {"cell": {"a": 8.462, "b": 5.377, "c": 10.102}, "sites": [["Sr", "4c", 0.0205, 0.25, 0.1793], ["Sr", "4c", 0.1544, 0.25, 0.5745], ["Sn", "4c", 0.2518, 0.25, 0.8941]], "relaxed_in": "r²SCAN", "starting_structure": "a measured one from the Crystallography Open Database"}, "values": {"host_band_gap_eV": 0.59, "stable_charges": [0], "transition_levels": [], "formation_energy_with_fermi_level_at_valence_band_top_eV": {"0": 0.1}, "formation_energy_with_fermi_level_in_mid_gap_eV": 0.1, "growth_for_these_energies": {"favours_the_defect": "most", "chemical_potentials_from_elements_at_0_K_eV": {"Ba": -0.11, "Sr": 0.0}, "in_equilibrium_with": ["solid BaSrSn (structure by analogy)"]}}, "ground_state": {"method": "r²SCAN", "program": "our DFT code", "energy_above_hull_meV_per_atom": 0, "magnetic_order": "none"}, "notes_on_the_results": {"notes": ["Charges from +2 to −2 were calculated, in a supercell of 48 atoms whose images lie 13.2 Å apart. There, at one mean-value k-point, away from Γ, VASP relaxed 16 defect structures with PBEsol, and then, with r²SCAN, the best at each charge that the defect held. A relaxation stops, often at its first step in the second functional, once it is predicted to gain under 4 meV more in the first or 8 meV in the second, and that gain is counted. One that runs out of steps may have up to 50 meV left. The size correction (after Kumagai and Oba) uses a static permittivity of 21 to 25 by axis, from our DFT code's perturbation theory with r²SCAN. That functional gives this crystal a direct gap of only 0.52 eV, so the permittivity is a rough one, from a coarse k-mesh that avoids the points of high symmetry. Of two sites it is on the one that is lowest at a charge of 0, by 0.20 eV in PBEsol. Its other charges were started only there, and on another site its levels may differ.", "Aligned by the mean electrostatic potential, HSE06's valence-band top lies 0.10 eV below r²SCAN's, and its conduction-band bottom 0.03 eV below r²SCAN's, whose gap is 0.52 eV with the supercell's settings. These values leave out spin–orbit coupling, which narrows the ground state's gap by 0.02 eV. Unless it is said below, a deep level stays put while those edges move, so its depth changes by that edge's shift.", "The defect is neutral at every Fermi level, with no level in the gap.", "At a charge of 0, it has 5 Sn at 3.56 to 3.96 Å and 6 Sr at 3.93 to 4.12 Å, where Sr had 5 Sn at 3.48 to 3.96 Å and 6 Sr at 3.95 to 4.15 Å.", "The remaining notes are on the crystal's structure and ground state.", "Learned potentials relaxed some other structures of this formula and put them higher, and DFT didn't calculate them, so one may still be lower.", "At its size, the gap in r²SCAN is typically 20 to 40% too narrow, by our tests, and can be under half the real one."], "on_the_method": {"known_error": "This sort of defect wasn't checked systematically, but donors' levels deeper than 0.1 eV were 0.4 eV from measured ones on average, and anion vacancies' 0.6 eV; formation energies were 0.5 eV off for Schottky and Frenkel pairs, nearly all in halides, and a like calculation of neutral oxygen vacancies was 0.8 eV off."}}, "run_times": {"this_property": ["Our DFT code, r²SCAN single point, 2 runs (12 atoms): 14 s (24 k-points) and 25 s (90 k-points) on 4 vCPUs (Intel Xeon).", "Our DFT code, HSE06 single point with band energies (12 atoms, 32 k-points, bands at 2 k-points): 91 s on 32 vCPUs (AMD EPYC).", "Our DFT code, r²SCAN single point with band energies (12 atoms, 54 k-points, bands at 4 k-points): 20 s on 4 vCPUs (Intel Xeon).", "Our DFT code, r²SCAN DFPT permittivity and Born charges with their ground state (12 atoms, 24 k-points): 2.7 min on 16 vCPUs (AMD EPYC).", "Our DFT code, r²SCAN DFPT Γ-point phonons with their ground state (12 atoms, 24 k-points): 6.1 min on 16 vCPUs (AMD EPYC).", "pydefect, finite-size charge corrections, 12 runs: 2 to 3 s each on 4 vCPUs (AMD EPYC), summing to 29 s.", "Its runs, timed or not, include those on the perfect crystal, and any on an element, but not those behind its hull of competing phases."]}}